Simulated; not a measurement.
{"formula": "In7GaP8", "space_group": "F-43m", "property": "relaxed structure and formation energy", "method": {"name": "r²SCAN+rVV10", "program": "dft", "known_error": "On compounds with a large volume per atom in our tests, it missed measured formation enthalpies by 0.06 eV per atom and volumes by 1.7% on average. Its competing phases and elements may have used one too. Put on one zero, their energies agreed within 0.13 meV per atom in nine of ten, but about one magnetic run in fifty ended in another state."}, "notes": ["A learned potential took the relaxation's first steps, and DFT finished it. No distortion of lower symmetry was looked for, except any that an order of spins or orbitals brings, so the crystal may be unstable against one.", "The hull is built from a list of measured and predicted phases of these elements, in the same method. Most of those were relaxed by a learned potential and then loosely by DFT, which in a few left the potential's cell as it was.", "A label such as In1 counts that element's sites, in the structure's order.", "The formation energy is relative to fcc In, α-Ga and black P (measured enthalpies usually start from red P or else from white P, which lies higher).", "Our list of phases has no other structure of this formula, so none was compared."], "caution": "Some of these results are doubtful; see the notes after them.", "values": {"formation_energy_eV_per_atom": -0.359, "energy_above_hull_meV_per_atom": 14, "cohesive_energy_eV_per_atom": 3.48, "band_gap_eV": 1.02, "density_g_per_cm3": 4.7, "volume_Å3_per_atom": 24.78, "magnetic_order": "none", "dimensions_of_bonding": 3, "is_polar": false, "nearest_neighbours_Å": {"Ga–P": 2.41, "In–P": 2.52}, "neighbours": {"In1": "4 P at 2.52 Å [InP₄ tetrahedron]", "In2": "4 P (2 at 2.53 and 2 at 2.56 Å) [InP₄ tetrahedron]", "Ga": "4 P at 2.41 Å [GaP₄ tetrahedron]", "P1": "1 Ga at 2.41 Å and 3 In at 2.56 Å", "P2": "4 In (1 at 2.52 and 3 at 2.53 Å)"}, "lowest_mixture_of_other_formulas": [{"formula": "InP", "space_group": "F-43m", "share_of_atoms": 0.875, "formation_energy_eV_per_atom": -0.353, "structure_is_from": "the Materials Project"}, {"formula": "GaP", "space_group": "F-43m", "share_of_atoms": 0.125, "formation_energy_eV_per_atom": -0.515, "structure_is_from": "the Materials Project"}], "energy_above_that_mixture_meV_per_atom": 14}, "structure": {"cell": {"a": 11.661}, "sites": [["In", "4a", 0, 0, 0], ["In", "24g", 0.0004, 0.25, 0.25], ["Ga", "4b", 0.5, 0.5, 0.5], ["P", "16e", 0.3804, 0.3804, 0.3804], ["P", "16e", 0.875, 0.875, 0.875]], "relaxed_in": "r²SCAN+rVV10", "before_relaxation": {"source": "an ordered model of a disordered alloy, made by putting other elements into a structure from the Materials Project or the Crystallography Open Database and relaxing it with the learned potential PET-OMat", "space_group": "F-43m", "cell": {"a": 11.806}, "sites": [["In", "4a", 0, 0, 0], ["In", "24g", 0.0003, 0.25, 0.25], ["Ga", "4b", 0.5, 0.5, 0.5], ["P", "16e", 0.3802, 0.3802, 0.3802], ["P", "16e", 0.875, 0.875, 0.875]]}}, "notes_on_the_results": {"notes": ["Through its 4 P, In1 shares corners with 12 In (In–P–In 109°). Through its 4 P, In2 shares corners with 10 In (In–P–In 107 to 110°) and 2 Ga. Through its 4 P, Ga shares corners with 12 In.", "No moments survive from a start with parallel spins.", "Whether the band gap is direct is left open, since the calculated cell is nearly 8 copies of a smaller one, whose bands it folds together.", "At its size, the gap in r²SCAN+rVV10 is typically 20 to 40% too narrow, by our tests, and can be under half the real one."]}, "run_times": {"relaxation_and_ground_state": ["The learned potential PET-MAD, first guess at the structure, which DFT may not use (16 atoms): 14 s on 4 vCPUs (AMD EPYC).", "r²SCAN+rVV10 single point, 2 runs (16 atoms): 14 s (3×3×3 k-mesh, spin-polarised) and 15 s (5×5×5 k-mesh) on 4 vCPUs (AMD EPYC).", "r²SCAN+rVV10 relaxation (16 atoms, 4×4×4 k-mesh, 4 steps): 9 s on 16 vCPUs (AMD EPYC).", "r²SCAN+rVV10 single point with band energies (16 atoms, 3×3×3 k-mesh, bands at 22 k-points): 6 s on 16 vCPUs (AMD EPYC).", "r²SCAN+rVV10 single point with band energies (16 atoms, 3×3×3 k-mesh, bands at 2 k-points): 10 s on 4 vCPUs (AMD EPYC).", "Together these used 7.5 vCPU-minutes."]}}